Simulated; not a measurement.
{"material": "amorphous Ge₂₂Se₇₈", "family": "infrared chalcogenide glasses", "design": {"base": "Se", "second": "Ge", "second_percent": 22, "third": null, "third_percent": 0, "fourth": null, "fourth_percent": 0}, "nominal_atomic_percent": {"Ge": 22.0, "Se": 78.0}, "method": "One cell of this glass, which learned potentials quenched from the melt and DFT then relaxed. One cell's values scatter about the glass's. The melts were cooled under a load, which was chosen to bring six trial glasses near their measured densities. So fast a quench leaves more disorder than a real glass has, and the composition may really crystallise or unmix. VASP then calculated the cells in r²SCAN+rVV10 at one k-point, without spin. A cell counts as relaxed if no force is over 0.15 eV/Å. A learned potential proposes how the ions follow a strain or a field, and directions in which it slides are pinned. That can leave one cell's modulus a fifth too high. The moduli are Voigt's averages, an upper bound. Neighbours are counted within 0.4 Å of the sum of their covalent radii but not across four-membered rings, and their means are over the atoms. The mean bond length averages each kind of bond's median. The formation energy is from the elements' crystals and molecules, whose runs had their own cutoff and k-meshes, with no correction. The electrons' responses are plain r²SCAN's. The spectrum is of independent electrons on a finer mesh, with the empty bands raised by HSE06's shift. Tauc's line is fitted where α is 100,000 to 400,000 per cm. The index is at 1550 nm, from that spectrum alone. The index leaves out the defects' absorption, below the Tauc gap or under 0.25 eV in r²SCAN. A nearly gapless cell's index can be a fifth from the others'.", "check_against_measurements": {"summary": "Against measurements on chalcogenide films and glasses, this method's mean error, and its root-mean-square error in a change, were: density 3% low and 4% (32 cases, and 1 with no value); Young's modulus 14% low and 20% (32 cases); index 7% high and 11% (18 cases); dielectric constant κ 4% high and 24% (8 cases, and 2 with no value); Tauc gap 22% low and 29% (27 cases). Over amorphous materials of all sorts, they were 1% high and 2% for 50 bond lengths, and 1% high and 13% for 53 coordination numbers. Between like materials the Tauc gap did no better than predicting no change. There were too few cases to judge dielectric constant κ. No formation energy or thermal conductivity was compared.", "properties": {"density": {"bar": "met", "least_change_taken_as_resolved": "10%"}, "Young's modulus": {"bar": "missed, with an error in a change of 20%, against a bar of 13% and 44% for predicting no change", "least_change_taken_as_resolved": "22%"}, "refractive index": {"bar": "missed, with an error in a change of 11%, against a bar of 3.5% and 22% for predicting no change", "least_change_taken_as_resolved": "13%"}, "mean bond length": {"bar": "missed, with an error in a change of 2.7% among films, against a bar of 2% and 22% for predicting no change", "least_change_taken_as_resolved": "4%"}, "mean coordination number": {"bar": "missed, with an error in a change of 13% (15% among films), against a bar of 10% and 69% for predicting no change", "least_change_taken_as_resolved": "17%"}}, "failed": {"Tauc gap, between like materials": "an error in a change of 29%, against a bar of 9% and 24% for predicting no change"}}, "atoms_in_the_cell": {"Ge": 22, "Se": 78}, "density_g_per_cm3": 4.205, "youngs_modulus_gpa": 15.491, "mean_coordination": 2.44, "mean_bond_length_angstrom": 2.376, "formation_energy_ev_per_atom": -0.117, "bulk_modulus_gpa": 11.591, "shear_modulus_gpa": 6.064, "failures": [], "structure_from_the_learned_potential": {"cubic_cell_side_angstrom": 14.478, "positions_angstrom": {"Ge": [[5.49, 12.797, 8.498], [11.446, 13.474, 0.914], [11.775, 7.325, 12.734], [5.092, 4.537, 8.967], [1.817, 6.797, 3.542], [9.131, 9.197, 11.749], [8.911, 12.479, 3.695], [13.952, 1.538, 1.325], [8.749, 8.654, 6.2], [14.334, 0.743, 7.555], [11.026, 2.441, 14.001], [3.142, 6.538, 11.29], [12.199, 10.132, 5.983], [12.211, 10.935, 12.784], [14.077, 7.816, 6.419], [6.281, 10.349, 10.122], [3.566, 0.376, 12.529], [3.726, 4.455, 5.51], [5.925, 13.845, 4.863], [3.338, 7.423, 0.244], [0.245, 3.681, 4.257], [3.227, 1.048, 8.96]], "Se": [[3.177, 8.499, 12.611], [4.128, 11.291, 9.764], [0.421, 12.396, 5.394], [1.247, 11.495, 12.332], [9.945, 14.308, 2.586], [1.215, 2.051, 2.884], [6.947, 14.11, 13.665], [9.942, 10.373, 3.213], [14.398, 6.944, 9.744], [1.639, 10.866, 0.076], [2.679, 13.063, 2.839], [1.9, 8.448, 1.839], [13.745, 12.732, 12.431], [12.682, 5.532, 14.013], [12.495, 8.156, 4.693], [7.255, 3.549, 8.547], [7.819, 0.533, 5.653], [3.785, 5.481, 3.383], [8.32, 8.844, 3.86], [8.607, 2.081, 11.646], [11.911, 2.714, 1.722], [6.346, 8.266, 8.93], [7.17, 4.505, 3.302], [2.846, 5.086, 14.474], [5.168, 13.06, 12.517], [6.033, 0.492, 1.112], [5.115, 2.63, 0.381], [9.606, 6.538, 6.916], [6.65, 6.049, 0.035], [2.083, 0.192, 14.366], [10.999, 11.22, 0.351], [1.552, 3.956, 6.224], [5.52, 7.87, 1.086], [3.036, 3.38, 9.358], [4.799, 2.419, 12.569], [8.595, 4.095, 10.349], [2.133, 0.304, 6.989], [13.625, 5.914, 7.8], [10.628, 10.891, 10.995], [6.517, 9.174, 6.781], [6.591, 12.37, 3.109], [9.101, 7.528, 10.02], [10.98, 0.15, 13.349], [13.517, 8.938, 12.855], [5.396, 2.77, 5.452], [2.046, 0.052, 10.733], [13.757, 9.756, 7.727], [10.103, 10.403, 7.078], [3.544, 11.968, 0.988], [12.049, 14.38, 10.154], [8.729, 3.107, 13.754], [7.633, 12.063, 9.207], [13.936, 2.611, 8.986], [1.984, 11.19, 4.196], [1.849, 7.958, 5.617], [12.441, 3.717, 12.542], [9.115, 3.737, 4.329], [11.676, 1.961, 9.123], [12.732, 11.998, 4.586], [8.964, 12.955, 6.041], [12.95, 0.861, 5.596], [9.803, 8.137, 13.748], [0.439, 1.816, 13.645], [13.658, 13.693, 1.719], [8.339, 5.675, 1.529], [5.528, 0.608, 9.018], [6.925, 9.859, 12.337], [13.419, 13.252, 8.574], [14.275, 5.67, 3.065], [11.299, 6.636, 10.518], [5.389, 5.796, 10.985], [10.324, 5.684, 4.849], [4.471, 1.075, 4.029], [12.638, 3.143, 5.283], [1.645, 5.122, 12.464], [4.776, 12.346, 6.303], [4.836, 5.918, 7.019], [2.258, 7.144, 9.197]]}}, "structure_relaxed_by_dft": {"cubic_cell_side_angstrom": 14.523, "positions_angstrom": {"Ge": [[5.464, 12.758, 8.487], [11.429, 13.611, 0.941], [11.832, 7.401, 12.814], [5.184, 4.458, 8.995], [1.927, 6.885, 3.581], [9.178, 9.278, 11.831], [8.882, 12.435, 3.681], [13.955, 1.603, 1.313], [8.726, 8.636, 6.223], [14.384, 0.782, 7.631], [10.992, 2.538, 14.064], [3.227, 6.398, 11.337], [12.218, 10.126, 5.927], [12.284, 10.984, 12.904], [14.125, 7.824, 6.381], [6.304, 10.357, 10.195], [3.509, 0.418, 12.551], [3.852, 4.472, 5.51], [5.908, 13.862, 4.869], [3.315, 7.394, 0.227], [0.327, 3.714, 4.252], [3.228, 1.019, 8.978]], "Se": [[3.183, 8.412, 12.608], [4.131, 11.236, 9.775], [0.332, 12.409, 5.451], [1.279, 11.57, 12.381], [9.97, 14.32, 2.7], [1.212, 2.048, 2.864], [6.933, 14.164, 13.644], [9.811, 10.284, 3.112], [0.07, 7.1, 9.678], [1.791, 10.941, 0.049], [2.54, 13.207, 2.85], [1.946, 8.515, 1.843], [13.807, 12.781, 12.494], [12.819, 5.568, 13.981], [12.561, 8.171, 4.618], [7.331, 3.409, 8.59], [7.823, 0.45, 5.679], [3.989, 5.694, 3.478], [8.172, 8.836, 3.916], [8.541, 2.156, 11.764], [11.916, 2.785, 1.739], [6.389, 8.262, 9.028], [7.156, 4.403, 3.195], [2.894, 5.05, 0.023], [5.072, 13.111, 12.596], [6.116, 0.467, 1.105], [5.079, 2.584, 0.386], [9.574, 6.513, 6.917], [6.687, 6.117, 14.51], [1.99, 0.225, 14.382], [10.999, 11.352, 0.374], [1.674, 3.926, 6.193], [5.477, 7.853, 1.103], [3.077, 3.362, 9.342], [4.821, 2.408, 12.616], [8.689, 4.084, 10.325], [2.114, 0.291, 7.008], [13.772, 5.944, 7.829], [10.715, 10.952, 11.097], [6.521, 9.187, 6.872], [6.56, 12.396, 3.09], [9.195, 7.598, 10.117], [10.892, 0.235, 13.44], [13.587, 8.991, 13.068], [5.485, 2.744, 5.434], [2.019, 0.023, 10.725], [13.747, 9.741, 7.71], [10.118, 10.374, 7.04], [3.566, 12.214, 1.012], [11.992, 14.424, 10.146], [8.695, 3.24, 13.83], [7.624, 12.058, 9.218], [14.028, 2.604, 9.132], [1.91, 11.295, 4.182], [1.866, 8.067, 5.638], [12.395, 3.769, 12.534], [9.091, 3.73, 4.306], [11.747, 2.014, 9.222], [12.688, 12.05, 4.596], [8.948, 12.876, 6.036], [13.015, 0.938, 5.667], [9.848, 8.199, 13.828], [0.349, 1.859, 13.648], [13.649, 13.805, 1.733], [8.338, 5.73, 1.529], [5.524, 0.527, 9.008], [6.954, 9.891, 12.422], [13.418, 13.316, 8.578], [14.442, 5.727, 3.076], [11.459, 6.93, 10.519], [5.502, 5.705, 11.023], [10.284, 5.687, 4.831], [4.448, 1.061, 4.059], [12.77, 3.229, 5.326], [1.752, 4.956, 12.5], [4.756, 12.322, 6.287], [4.963, 5.885, 7.064], [2.411, 6.98, 9.2]]}}, "run_times": ["melt and quench on a learned NEP in LAMMPS, and an anneal on PET-MAD-S 1.6, 6 runs (100 atoms): 655 to 1,110 s each on 4 vCPUs (AMD EPYC, Intel Xeon).", "r²SCAN+rVV10 relaxation in VASP, 6 runs (100 atoms): 579 to 5,581 s each on 16 vCPUs (AMD EPYC, Intel Xeon).", "r²SCAN response to a field in VASP, 4 runs (100 atoms): 1,027 to 1,499 s each on 16 vCPUs (AMD EPYC, Intel Xeon).", "r²SCAN+rVV10 force constants in VASP, 4 runs (100 atoms): 448 to 564 s each on 16 vCPUs (Intel Xeon).", "r²SCAN+rVV10 elastic constants in VASP, 5 runs (100 atoms): 646 to 881 s each on 16 vCPUs (AMD EPYC, Intel Xeon).", "HSE06 levels in VASP, 4 runs (100 atoms): 151 to 216 s each on 16 vCPUs (AMD EPYC, Intel Xeon).", "r²SCAN optical spectrum in VASP, 4 runs (100 atoms): 406 to 620 s each on 16 vCPUs (AMD EPYC, Intel Xeon)."]}